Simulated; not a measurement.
{"subject": "Diffusion of Ge in place of Si, with one Si vacancy, along the Σ11 (113)[1-10] symmetric tilt boundary of NiSi2 (fluorite)", "series": ["Vacancies, alone or with a guest, diffusing along the Σ11 (113)[1-10] symmetric tilt boundary of NiSi2 (fluorite), in which the moving element changes", "Diffusion of Ge in place of Si, with one Si vacancy, along grain boundaries of NiSi2 (fluorite), in which the boundary changes"], "method": "Plane-wave PAW r²SCAN, at a cutoff of 480 eV, with no spin–orbit coupling, zero-point energy, tunnelling or entropy. The periodic cell has 126 sites and one defect, 8.5 Å from its images. Its size is fixed, as are the atoms at its second boundary, 11.7 Å away. The perfect crystal's cell has 96 sites, and meshes that are about as dense. A learned potential proposed the defect's forms and the hops between them, some of several atoms at once, within about 4.5 Å of the boundary. An optimiser of ours then relaxed on r²SCAN's forces the forms that might be lowest, and the forms and saddles of the lowest routes, aiming at 0.03 eV/Å, on 5 k-points and with a Gaussian smearing of 0.25 eV. Those runs had no spin. It passed by those of the host's hops that the potential, corrected by the case's DFT results, put about 0.3 eV or more under their route's top. Hops in which atoms pass from site to site in a ring round the cell, or that take an antisite about half its width from the rest of the defect, were left out. Each relaxed hop was traced from end to end, in steps that move no atom by more than about 1 Å, so a short one may have no points but its ends and its top. No frequencies were calculated. Each energy is a single point on 35 k-points, with a search for lower electronic states, extrapolated from a smearing of 0.15 eV. There the program solves a few k-points and interpolates to the rest, and the search's trials take a coarser mesh. The other methods are such single points on r²SCAN's deciding structures, on 35 k-points, scaled to their own volume of NiSi2: PBEsol (360 eV, lengths × 1.0007) and RPBE (360 eV, lengths × 1.0174). Lengths, charges and moments are r²SCAN's. A route is a chain of hops that carries Ge on without end, at least partly along the named direction, and its migration barrier is its highest point over that defect's lowest form. A guest and its vacancy or extra atom travel together, within about half the cell's width, so routes on which they part are left out. Of the host's atoms only Si was sent from site to site, so forms and routes with antisites weren't sought, though any that turned up count. They could raise or lower the barrier. Each migration barrier counts from the lowest state in its own cell, so where the boundary binds the mover it can have a higher one than the crystal and still carry more.", "known_errors": "In random cases without a gap, a second search, twice as hard and on another potential, changed the easiest direction's value by 0.03 eV on average (2% of the mean value), and by over 0.1 eV in 4 of 32, and the other direction's by 0.02 eV on average (1% of the mean value), and by over 0.1 eV in 3 of 32. In tests, mostly of metals' grain boundaries, a new search in a cell of about twice the area changed the easiest direction's value by 0.15 eV on average (8% of the mean value), and by over 0.1 eV in 7 of 12, and the other direction's by 0.13 eV on average (6% of the mean value), and by over 0.1 eV in 3 of 11. One ordered boundary or interface at 0 K isn't a real one, which is more disordered and has many routes. ", "lab_check": "Too few measurements could be compared to pass or fail our migration barriers in conducting compounds. The mean error of r²SCAN was 1.56 eV for 3 loosely measured activation energies of guests in films of TiN (205% of their size, with all of ours too high). Such measurements disagree widely, and a film may have open gaps between its grains.", "clean_boundary": {"method": "r²SCAN", "crystal": "fluorite", "sigma": 11, "disorientation_deg": 50.48, "energy_J_m2": 0.734, "excess_volume_A": 0.31, "work_of_separation_J_m2": 2.15, "roomiest_hole_radius_A": 2.31, "roomiest_hole_radius_in_the_bulk_A": 2.33, "repeat_in_coincidence_cells": 1, "found_by": "A search of 2,707 trials on interatomic potentials, ranked by the learned PET-MAD, varied the grains' slide, the boundary's number of atoms and its repeat, at the crystal's composition. r²SCAN relaxed the lowest candidates, and this is the lowest of those that ended soundly, or the simplest that ties with it.", "parted_faces": "That work of separation is to the faces that its cut leaves. "}, "in_the_perfect_crystal": [{"defect": "Ge in place of Si, with one Si vacancy", "searched": {"PET-MAD": {"starts": 97, "forms": 5, "paths": 5}, "r²SCAN": {"forms": 2, "paths": 2}}, "forms": [{"form": "A", "Ge": {"neighbours_A": {"Ni": [2.35, 2.35, 2.46, 2.46], "Si": [2.71, 2.72, 2.72, 2.72, 2.86]}, "next_atom_beyond_those_A": 3.63, "Voronoi_volume_A3": 16.2, "from_the_nearest_Si_site_A": 0.17, "Bader_charge_e": 0.2}, "emptiest_Si_site_before_it_was_emptied": {"neighbours_A": {"Ni": [2.33, 2.33, 2.33, 2.33], "Si": [2.69, 2.69, 2.69, 2.69, 2.69, 2.69]}, "next_atom_beyond_those_A": 3.81, "Voronoi_volume_A3": 14.0}, "nearest_atom_to_that_site_now_A": 2.42, "Ge_to_that_A": 2.53, "over_the_lowest_form_eV": {"r²SCAN": 0.0}}, {"form": "B", "Ge": {"neighbours_A": {"Ni": [2.34, 2.39, 2.39, 2.4], "Si": [2.71, 2.71, 2.72, 2.73, 2.73, 2.73]}, "next_atom_beyond_those_A": 3.8, "Voronoi_volume_A3": 14.6, "from_the_nearest_Si_site_A": 0.01, "Bader_charge_e": 0.19}, "emptiest_Si_site_before_it_was_emptied": {"neighbours_A": {"Ni": [2.33, 2.33, 2.33, 2.33], "Si": [2.69, 2.69, 2.69, 2.69, 2.69, 2.69]}, "next_atom_beyond_those_A": 3.81, "Voronoi_volume_A3": 14.0}, "nearest_atom_to_that_site_now_A": 2.42, "Ge_to_that_A": 3.8, "over_the_lowest_form_eV": {"r²SCAN": 0.21}}], "main_hops": [{"hop": 1, "between_forms": ["A", "A"], "atoms_that_move_A": [["Ge", 2.36]], "Ge_at_the_top": {"neighbours_A": {"Ni": [2.17, 2.17]}, "next_atom_beyond_those_A": 2.97, "Voronoi_volume_A3": 18.2, "Bader_charge_e": 0.44}, "top_over_its_two_ends_eV": {"r²SCAN": [1.04, 1.04]}, "top_over_the_lowest_form_eV": {"r²SCAN": 1.04}}, {"hop": 2, "between_forms": ["A", "B"], "atoms_that_move_A": [["Si", 2.51]], "Si_at_the_top": {"neighbours_A": {"Ni": [2.13, 2.13]}, "next_atom_beyond_those_A": 2.8, "Voronoi_volume_A3": 17.5, "Bader_charge_e": 0.67}, "top_over_its_two_ends_eV": {"r²SCAN": [1.44, 1.23]}, "top_over_the_lowest_form_eV": {"r²SCAN": 1.44}}], "lowest_route_in_any_direction": {"hops_in_a_repeat": 6, "repeat_A": 3.8, "highest_hop": 2, "migration_barrier_eV": {"r²SCAN": 1.44, "PBEsol": 1.3, "RPBE": 1.26}}}], "at_the_boundary": [{"defect": "Ge in place of Si, with one Si vacancy", "searched": {"PET-MAD": {"starts": 538, "forms": 227, "paths": 753}, "r²SCAN": {"forms": 31, "paths": 14, "further_tops_looked_at": 25}}, "forms": [{"form": "A", "Ge": {"height_A": 0.01, "neighbours_A": {"Ni": [2.42, 2.65, 2.68, 2.71, 2.73], "Si": [2.72, 2.9, 2.92, 2.92, 2.94, 2.97]}, "next_atom_beyond_those_A": 3.28, "Voronoi_volume_A3": 17.6, "from_the_nearest_Si_site_A": 0.58, "Bader_charge_e": 0.23}, "emptiest_Si_site_before_it_was_emptied": {"height_A": 0.0, "neighbours_A": {"Ni": [2.37, 2.37, 2.4], "Si": [2.4, 2.45, 2.66, 2.66]}, "next_atom_beyond_those_A": 3.23, "Voronoi_volume_A3": 14.8}, "nearest_atom_to_that_site_now_A": 1.68, "Ge_to_that_A": 3.22, "host_atoms_well_off_their_sites": 1, "over_the_lowest_form_eV": {"r²SCAN": 0.0}}, {"form": "B", "Ge": {"height_A": 0.0, "neighbours_A": {"Ni": [2.3, 2.3, 2.47], "Si": [2.46, 2.6, 2.61, 2.86]}, "next_atom_beyond_those_A": 3.32, "Voronoi_volume_A3": 16.3, "from_the_nearest_Si_site_A": 1.11, "Bader_charge_e": 0.04}, "emptiest_Si_site_before_it_was_emptied": {"height_A": 0.0, "neighbours_A": {"Ni": [2.37, 2.37, 2.4], "Si": [2.4, 2.45, 2.66, 2.66]}, "next_atom_beyond_those_A": 3.23, "Voronoi_volume_A3": 14.8}, "nearest_atom_to_that_site_now_A": 1.65, "Ge_to_that_A": 4.84, "host_atoms_well_off_their_sites": 2, "over_the_lowest_form_eV": {"r²SCAN": 0.32}}, {"form": "C", "Ge": {"height_A": 2.08, "neighbours_A": {"Ni": [2.35, 2.38, 2.39, 2.4], "Si": [2.59, 2.65, 2.73, 2.76, 2.77, 2.81]}, "next_atom_beyond_those_A": 3.75, "Voronoi_volume_A3": 14.6, "from_the_nearest_Si_site_A": 0.06, "Bader_charge_e": 0.17}, "emptiest_Si_site_before_it_was_emptied": {"height_A": 0.0, "neighbours_A": {"Ni": [2.37, 2.37, 2.4], "Si": [2.4, 2.45, 2.66, 2.66]}, "next_atom_beyond_those_A": 3.23, "Voronoi_volume_A3": 14.8}, "nearest_atom_to_that_site_now_A": 1.7, "Ge_to_that_A": 4.13, "host_atoms_well_off_their_sites": 1, "over_the_lowest_form_eV": {"r²SCAN": 0.56}}, {"form": "D", "Ge": {"height_A": 0.0, "neighbours_A": {"Ni": [2.35, 2.35, 2.51], "Si": [2.43, 2.54, 2.61, 2.61]}, "next_atom_beyond_those_A": 3.23, "Voronoi_volume_A3": 15.8, "from_the_nearest_Si_site_A": 1.37, "Bader_charge_e": 0.0}, "emptiest_Si_site_before_it_was_emptied": {"height_A": 0.0, "neighbours_A": {"Ni": [2.29, 2.29, 2.5], "Si": [2.4, 2.45, 2.54, 2.54]}, "next_atom_beyond_those_A": 3.35, "Voronoi_volume_A3": 15.3}, "nearest_atom_to_that_site_now_A": 1.55, "Ge_to_that_A": 2.44, "host_atoms_well_off_their_sites": 3, "over_the_lowest_form_eV": {"r²SCAN": 0.75}}, {"form": "E", "Ge": {"height_A": 0.89, "neighbours_A": {"Ni": [2.35, 2.44, 2.86], "Si": [2.39, 2.52, 2.56, 2.63, 2.95]}, "next_atom_beyond_those_A": 3.09, "Voronoi_volume_A3": 15.9, "from_the_nearest_Si_site_A": 1.23, "Bader_charge_e": 0.05}, "emptiest_Si_site_before_it_was_emptied": {"height_A": 2.09, "neighbours_A": {"Ni": [2.33, 2.34, 2.36, 2.38], "Si": [2.54, 2.6, 2.71, 2.74, 2.76, 2.85]}, "next_atom_beyond_those_A": 3.77, "Voronoi_volume_A3": 14.1}, "nearest_atom_to_that_site_now_A": 1.97, "Ge_to_that_A": 1.97, "host_atoms_well_off_their_sites": 3, "over_the_lowest_form_eV": {"r²SCAN": 2.37}}], "main_hops": [{"hop": 1, "between_forms": ["D", "B"], "atoms_that_move_A": [["Ge", 3.54], ["Si", 1.66], ["Si", 0.91]], "Ge_at_the_top": {"height_A": 0.5, "neighbours_A": {"Si": [2.31, 2.63, 2.65], "Ni": [2.42, 2.8]}, "next_atom_beyond_those_A": 2.96, "Voronoi_volume_A3": 17.7, "Bader_charge_e": 0.04}, "top_over_its_two_ends_eV": {"r²SCAN": [1.17, 1.6]}, "top_over_the_lowest_form_eV": {"r²SCAN": 1.92}}, {"hop": 2, "between_forms": ["one that isn't listed", "one that isn't listed"], "atoms_that_move_A": [["Si", 2.47]], "Si_at_the_top": {"height_A": 1.22, "neighbours_A": {"Ni": [2.25, 2.29]}, "next_atom_beyond_those_A": 2.58, "Voronoi_volume_A3": 17.2, "Bader_charge_e": 0.38}, "top_over_the_lowest_form_eV": {"r²SCAN": 2.42}}, {"hop": 3, "between_forms": ["E", "one that isn't listed"], "atoms_that_move_A": [["Si", 2.75], ["Ge", 1.38]], "Ge_at_the_top": {"height_A": 0.06, "neighbours_A": {"Si": [2.29, 2.35], "Ni": [2.42, 2.45, 2.52]}, "next_atom_beyond_those_A": 2.91, "Voronoi_volume_A3": 16.4, "Bader_charge_e": -0.18}, "top_over_the_lowest_form_eV": {"r²SCAN": 2.43}}, {"hop": 4, "between_forms": ["one that isn't listed", "one that isn't listed"], "atoms_that_move_A": [["Si", 2.45], ["Ge", 0.92]], "Ge_at_the_top": {"height_A": 0.0, "neighbours_A": {"Ni": [2.31, 2.36, 2.58], "Si": [2.49, 2.56, 2.63, 2.64]}, "next_atom_beyond_those_A": 3.21, "Voronoi_volume_A3": 15.7, "Bader_charge_e": 0.0}, "top_over_the_lowest_form_eV": {"r²SCAN": 2.43}}, {"hop": 5, "between_forms": ["E", "C"], "atoms_that_move_A": [["Ge", 1.98], ["Si", 1.18]], "Ge_at_the_top": {"height_A": 1.25, "neighbours_A": {"Ni": [2.28, 2.32, 2.52], "Si": [2.41, 2.46, 2.5]}, "next_atom_beyond_those_A": 2.97, "Voronoi_volume_A3": 16.0, "Bader_charge_e": 0.02}, "top_over_its_two_ends_eV": {"r²SCAN": [0.14, 1.95]}, "top_over_the_lowest_form_eV": {"r²SCAN": 2.5}}], "lowest_route_along_[1-10]": {"hops_in_a_repeat": 11, "repeat_A": {"[1-10]": 3.81, "[33-2]": 0.0}, "highest_hop": 1, "migration_barrier_eV": {"r²SCAN": 1.92, "PBEsol": 1.7, "RPBE": 1.63}}, "lowest_route_along_[33-2]": {"highest_hop": 5, "migration_barrier_eV": {"r²SCAN": 2.5, "PBEsol": 2.39, "RPBE": 2.19}}}], "result": {"in the perfect crystal": {"migration_barrier_eV": {"r²SCAN": 1.44, "PBEsol": 1.3, "RPBE": 1.26}}, "along [1-10]": {"migration_barrier_eV": {"r²SCAN": 1.92, "PBEsol": 1.7, "RPBE": 1.63}}, "along [33-2]": {"migration_barrier_eV": {"r²SCAN": 2.5, "PBEsol": 2.39, "RPBE": 2.19}}, "segregation_energy_eV_negative_if_bound": {"r²SCAN": -0.62, "PBEsol": -0.78, "RPBE": -0.86}, "easiest_top_over_the_lowest_state_in_the_perfect_crystal_eV": {"r²SCAN": 1.29, "PBEsol": 0.91, "RPBE": 0.77}, "easiest_direction_less_the_perfect_crystal_eV": {"r²SCAN": 0.48, "PBEsol": 0.39, "RPBE": 0.37}, "agreement": "The methods agree on the sign. In r²SCAN, PBEsol and RPBE the migration barrier is higher along the boundary. They span 0.11 eV, or 23% of the largest.", "with_the_segregation_energy_counted": {"about": "That difference plus the segregation energy is the change in the activation energy of the flux that this defect carries, while it's dilute and in equilibrium with the perfect crystal. A strongly bound one soon fills its sites, and then gains less. Another defect may carry more.", "easiest_direction_less_the_perfect_crystal_eV": {"r²SCAN": -0.15, "PBEsol": -0.39, "RPBE": -0.49}, "agreement": "The methods agree on the sign. In r²SCAN, PBEsol and RPBE that flux has a lower activation energy along the boundary. They span 0.34 eV, or 69% of the largest."}, "log10_rates": {"about": "The common logarithm of (kT/h) exp(−E/kT), per second, with that migration barrier as E. The prefactor is assumed, and entropies and correlation are left out, so it may be off by a few powers of ten. It's for a defect that is already there.", "at_100_C": {"easiest direction": {"r²SCAN": -13.0, "PBEsol": -10.1, "RPBE": -9.1, "spread": 3.9}, "perfect crystal": {"r²SCAN": -6.6, "PBEsol": -4.7, "RPBE": -4.1, "spread": 2.5}}, "at_400_C": {"easiest direction": {"r²SCAN": -1.2, "PBEsol": 0.4, "RPBE": 0.9, "spread": 2.1}, "perfect crystal": {"r²SCAN": 2.4, "PBEsol": 3.4, "RPBE": 3.7, "spread": 1.3}}}}, "structures": {"of": "Ge in place of Si, with one Si vacancy, at the boundary, relaxed in r²SCAN", "cell_A": [[5.7128, -6.3158, 0.0], [5.7128, 6.3158, 0.0], [0.0, 0.0, 23.3645]], "boundary_at_z_A": 11.68, "symbols": "Ni Ni Ni Ni Ni Ni Ni Ni Ni Si Si Si Si Si Si Si Si Si Si Si Si Ni Ni Ni Ni Ni Ni Ni Ni Ni Ni Ni Ni Ni Ni Ni Ni Ni Ni Ni Ni Ni Ni Ni Ni Ni Ni Ni Ni Ni Ni Ni Ni Ni Si Si Si Si Si Si Si Si Si Si Si Si Si Si Si Si Si Si Si Si Si Si Si Si Si Si Si Si Si Si Si Si Si Si Si Si Si Si Si Si Si Si Si Si Si Si Si Si Si Si Si Si Si Si Si Si Si Si Si Si Si Si Si Si Si Si Si Si Si Si Ge", "lowest_form_A": [[1.74, 0.5, 0.0], [1.96, 3.96, 1.94], [1.96, 3.96, 21.42], [5.55, 0.5, 0.0], [5.77, 3.96, 1.94], [5.77, 3.96, 21.42], [9.36, 0.5, 0.0], [9.58, 3.96, 1.94], [9.58, 3.96, 21.42], [1.29, 2.95, 0.0], [3.23, 4.45, 0.0], [5.58, 6.23, 1.33], [5.58, 6.23, 22.03], [5.1, 2.95, 0.0], [7.04, 4.45, 0.0], [9.38, 6.23, 1.33], [9.38, 6.23, 22.03], [8.91, 2.95, 0.0], [10.85, 4.45, 0.0], [13.19, 6.23, 1.33], [13.19, 6.23, 22.03], [3.79, 1.08, 3.35], [3.81, 4.6, 5.15], [1.88, 1.71, 6.52], [1.9, 5.26, 8.33], [3.69, 2.35, 9.68], [3.87, 5.6, 11.68], [3.68, 2.35, 13.68], [1.9, 5.26, 15.03], [1.88, 1.71, 16.84], [3.81, 4.6, 18.21], [3.79, 1.08, 20.02], [7.6, 1.09, 3.37], [7.62, 4.59, 5.15], [5.69, 1.73, 6.56], [5.72, 5.22, 8.35], [7.6, 2.36, 9.8], [7.7, 5.77, 11.68], [7.59, 2.36, 13.57], [5.72, 5.22, 15.02], [5.69, 1.72, 16.8], [7.62, 4.59, 18.22], [7.6, 1.09, 20.0], [11.4, 1.08, 3.35], [11.43, 4.6, 5.14], [9.52, 1.72, 6.58], [9.54, 5.19, 8.34], [11.52, 2.38, 9.79], [11.42, 5.89, 11.68], [11.51, 2.37, 13.58], [9.54, 5.19, 15.02], [9.52, 1.72, 16.79], [11.42, 4.6, 18.22], [11.4, 1.08, 20.02], [1.86, 1.62, 2.09], [3.84, 3.44, 3.07], [1.9, 5.13, 3.86], [1.89, 0.53, 4.57], [3.8, 2.29, 5.36], [1.9, 4.04, 6.32], [3.82, 5.78, 7.13], [3.78, 1.15, 7.81], [1.87, 2.94, 8.56], [3.81, 4.65, 9.58], [-0.01, 0.08, 10.41], [4.25, 3.25, 11.68], [-0.01, 0.08, 12.95], [3.8, 4.65, 13.78], [1.86, 2.94, 14.81], [3.78, 1.15, 15.55], [3.81, 5.78, 16.23], [1.9, 4.04, 17.04], [3.79, 2.29, 18.01], [1.89, 0.53, 18.8], [1.9, 5.13, 19.5], [3.84, 3.44, 20.29], [1.86, 1.62, 21.27], [5.68, 1.62, 2.1], [7.65, 3.44, 3.07], [5.71, 5.13, 3.87], [5.7, 0.54, 4.58], [7.61, 2.29, 5.39], [5.72, 4.03, 6.35], [7.62, 5.76, 7.13], [7.61, 1.21, 7.85], [5.69, 2.87, 8.67], [7.61, 4.7, 9.62], [3.84, 0.13, 10.36], [6.26, 1.89, 11.68], [8.36, 3.43, 11.68], [3.84, 0.12, 13.01], [7.61, 4.7, 13.74], [5.68, 2.87, 14.69], [7.61, 1.2, 15.52], [7.62, 5.76, 16.23], [5.72, 4.03, 17.02], [7.61, 2.29, 17.98], [5.69, 0.54, 18.78], [5.71, 5.13, 19.49], [7.65, 3.44, 20.29], [5.67, 1.62, 21.27], [9.48, 1.62, 2.09], [11.45, 3.44, 3.07], [9.52, 5.13, 3.87], [9.51, 0.54, 4.6], [11.41, 2.29, 5.36], [9.53, 4.02, 6.35], [11.42, 5.78, 7.13], [11.43, 1.18, 7.86], [9.54, 2.86, 8.7], [11.46, 4.72, 9.64], [7.71, 0.07, 10.41], [10.78, 3.4, 11.68], [7.71, 0.07, 12.96], [11.46, 4.72, 13.72], [9.54, 2.86, 14.67], [11.43, 1.18, 15.5], [11.42, 5.78, 16.24], [9.53, 4.02, 17.02], [11.4, 2.29, 18.0], [9.51, 0.54, 18.77], [9.52, 5.13, 19.49], [11.45, 3.44, 20.3], [9.47, 1.62, 21.27], [1.9, 1.88, 11.67]], "top_of_the_easiest_route_A": [[1.74, 0.5, 0.0], [1.96, 3.96, 1.94], [1.96, 3.96, 21.42], [5.55, 0.5, 0.0], [5.77, 3.96, 1.94], [5.77, 3.96, 21.42], [9.36, 0.5, 0.0], [9.58, 3.96, 1.94], [9.58, 3.96, 21.42], [1.29, 2.95, 0.0], [3.23, 4.45, 0.0], [5.58, 6.23, 1.33], [5.58, 6.23, 22.03], [5.1, 2.95, 0.0], [7.04, 4.45, 0.0], [9.38, 6.23, 1.33], [9.38, 6.23, 22.03], [8.91, 2.95, 0.0], [10.85, 4.45, 0.0], [13.19, 6.23, 1.33], [13.19, 6.23, 22.03], [3.81, 1.08, 3.37], [3.84, 4.58, 5.15], [1.91, 1.7, 6.56], [1.93, 5.18, 8.33], [3.86, 2.24, 9.76], [3.8, 5.99, 11.66], [3.75, 2.38, 13.6], [1.86, 5.24, 15.05], [1.83, 1.75, 16.81], [3.78, 4.62, 18.23], [3.76, 1.1, 20.01], [7.61, 1.07, 3.35], [7.64, 4.58, 5.14], [5.76, 1.69, 6.57], [5.74, 5.15, 8.35], [7.81, 2.33, 9.74], [7.58, 5.7, 11.65], [7.64, 2.38, 13.72], [5.66, 5.26, 15.02], [5.65, 1.74, 16.82], [7.58, 4.61, 18.23], [7.58, 1.1, 20.02], [11.42, 1.07, 3.35], [11.44, 4.58, 5.14], [9.55, 1.68, 6.53], [9.56, 5.23, 8.32], [11.5, 2.29, 9.69], [11.44, 6.0, 11.71], [11.26, 2.4, 13.59], [9.45, 5.28, 15.06], [9.48, 1.74, 16.84], [11.4, 4.62, 18.23], [11.39, 1.09, 20.02], [1.88, 1.62, 2.09], [3.84, 3.43, 3.07], [1.92, 5.12, 3.87], [1.91, 0.52, 4.58], [3.84, 2.27, 5.38], [1.93, 4.02, 6.32], [3.84, 5.72, 7.16], [3.85, 1.16, 7.78], [1.98, 2.88, 8.62], [3.8, 4.61, 9.73], [5.1, 2.06, 11.73], [-0.02, 0.12, 12.97], [3.75, 4.7, 13.63], [1.83, 2.9, 14.75], [3.74, 1.23, 15.53], [3.76, 5.78, 16.22], [1.88, 4.06, 17.04], [3.75, 2.31, 18.0], [1.86, 0.55, 18.78], [1.88, 5.14, 19.5], [3.83, 3.44, 20.3], [1.85, 1.63, 21.28], [5.68, 1.62, 2.09], [7.65, 3.43, 3.07], [5.73, 5.12, 3.87], [5.73, 0.52, 4.59], [7.64, 2.27, 5.36], [5.74, 4.0, 6.34], [7.64, 5.76, 7.13], [7.68, 1.14, 7.84], [5.79, 2.82, 8.7], [7.67, 4.62, 9.58], [3.87, -0.05, 10.38], [7.21, 3.28, 11.69], [9.37, 1.93, 12.14], [3.75, 0.1, 12.99], [7.56, 4.71, 13.78], [5.64, 2.91, 14.71], [7.56, 1.18, 15.59], [7.55, 5.81, 16.25], [5.68, 4.05, 17.02], [7.56, 2.3, 18.01], [5.68, 0.55, 18.79], [5.68, 5.14, 19.5], [7.64, 3.44, 20.3], [5.65, 1.63, 21.27], [9.49, 1.62, 2.09], [11.46, 3.43, 3.06], [9.54, 5.12, 3.87], [9.53, 0.51, 4.57], [11.44, 2.27, 5.35], [9.55, 4.0, 6.33], [11.47, 5.74, 7.15], [11.43, 1.11, 7.8], [9.63, 2.9, 8.6], [11.48, 4.64, 9.7], [7.61, 0.1, 10.37], [11.38, 0.02, 10.35], [13.36, 1.54, 10.82], [7.61, 0.15, 13.01], [11.35, 4.76, 13.74], [9.48, 2.96, 14.8], [11.35, 1.21, 15.51], [11.38, 5.8, 16.24], [9.49, 4.06, 17.06], [11.37, 2.31, 18.02], [9.49, 0.55, 18.8], [9.49, 5.14, 19.5], [11.45, 3.44, 20.3], [9.47, 1.63, 21.27], [1.54, 3.36, 12.18]]}, "run_times": ["search for forms and paths on the learned potential PET-MAD (125 atoms): 9,847 s on 16 vCPUs (Intel Xeon).", "r²SCAN relaxations of forms, paths and saddles in the DFT code, 14 runs (125 atoms): 15 to 161 s each on one H100.", "force constants on the learned potential PET-MAD, from which DFT's optimiser starts, 12 runs (125 atoms): 34 to 264 s each on 8 vCPUs (AMD EPYC, Intel Xeon).", "search for forms and paths on the learned potential PET-MAD, 14 runs (95 to 125 atoms): 2 to 825 s each on 8 vCPUs (AMD EPYC, Intel Xeon).", "r²SCAN single point, with a search for lower electronic states, in the DFT code, 10 runs (125 atoms): 29 to 44 s each on one H100.", "PBEsol stresses of the perfect crystal, for its lattice, in the DFT code (3 atoms): 6 s on 16 vCPUs (AMD EPYC).", "PBEsol single point, with a search for lower electronic states, in the DFT code, 7 runs (95 to 126 atoms): 212 to 500 s each on 8 vCPUs (AMD EPYC, AMD EPYC 9755).", "RPBE stresses of the perfect crystal, for its lattice, in the DFT code (3 atoms): 6 s on 16 vCPUs (AMD EPYC).", "RPBE single point, with a search for lower electronic states, in the DFT code, 7 runs (95 to 126 atoms): 197 to 428 s each on 8 vCPUs (AMD EPYC, AMD EPYC 9755).", "r²SCAN single point, with a search for lower electronic states, in the DFT code (126 atoms): 26 s on one H200.", "r²SCAN relaxations of forms, paths and saddles in the DFT code, 4 runs (95 atoms): 188 to 360 s each on 8 vCPUs (AMD EPYC 9755).", "r²SCAN single point, with a search for lower electronic states, in the DFT code, 5 runs (95 to 96 atoms): 488 to 885 s each on 8 vCPUs (AMD EPYC, AMD EPYC 9755)."]}